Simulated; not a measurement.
{"material": "amorphous La₀.₇Y₀.₃O₁.₂₉N₀.₁₄ on SiGe₃", "family": "amorphous insulators on silicon, germanium and other cubic channels", "design": {"channel": "SiGe3", "host": "La", "guest": "Y", "share": 0.3, "nitrogen": 0.1}, "what": "one periodic stack of amorphous La₀.₇Y₀.₃O₁.₂₉N₀.₁₄ and SiGe₃(001), with two interfaces", "formula": "La32Y14Ge64N8O73Si24", "method": "A stack is periodic, with two abrupt interfaces on SiGe₃(001), and has no native oxide, interlayer, hydrogen or fixed charge. The insulator has just enough extra anions to take the electrons of the faces' cut bonds. The channel is an unstrained, ordered cell of eight atoms, and not a random alloy. The insulator was melted and quenched between the faces by the learned potential PET-MAD, with every mass set to 25 u, under restraints that keep the channel whole, its back bonds free of anions, the anions apart and the film unpolarised. Then r²SCAN relaxed it for up to about eight steps at one k-point, with the channel's inner planes held, and lined up the two sides by the potentials at their atoms. The insulator's edges are medians over 6 cells of the glass alone, which PET-MAD quenched and r²SCAN relaxed. They are from PBE0 with 1/ε∞ of exact exchange, in one snapshot of PET-MAD's zero-point and 300 K vibrations. The channel's edges are HSE06's at r²SCAN's lattice, with the valence edge raised as spin–orbit coupling raises r²SCAN's. The code is our DFT code, but for the channel's lattice and spin–orbit shift and the glass's ε∞, which are VASP's.", "check_against_measurements": {"summary": "This method failed its check, against internal photoemission from one group on 12 channels and photoemission from seven groups on silicon. Between channels, a change in the insulator's conduction edge over the channel's valence edge was 0.68 eV off (root mean square), where 0.5 was allowed and predicting no change gives 0.70. A change of insulator was 0.69 eV off for electrons, against 0.64, and 0.87 for holes, against 0.92. Without silica, both were about twice as far off as predicting no change. Against internal photoemission, the conduction edges of insulators other than silica lay 0.5 eV too low on silicon, on average, and 0.5 eV too high on germanium. Barriers for holes were 0.7 eV too high on average, and Al₂O₃'s and HfO₂'s on silicon 0.9 to 2.3 eV too high. Nine of the alloy channels weren't compared, SiGe among them. The channel's gap, which the barrier for electrons subtracts, is unchecked, as are the density, the permittivity and the bonds.", "properties": {}}, "caveats": ["The potential feels no long-range field, and it sets where the ions near the interface end up, and so the interface's dipole. Melting eight pairs again in r²SCAN moved their mean barriers by up to 0.7 eV, and the standard errors leave that out.", "A stack has a gap if r²SCAN gives it over 0.3 eV at its one k-point. The others are averaged in, and the mean is unsound if they are the majority.", "By our own rule, a cell is partly crystallised if its cations' strongest Bragg peak is over half a perfect crystal's. Glassy ones have 0.15 to 0.4 of it, and some lie between.", "The hybrid's gaps of these glasses can miss those of real films by about 2 eV either way. Silica's is 9.9 eV against a measured 8.9 (Afanas'ev and Stesmans, 2000)."], "this_stack": {"electron_barrier_ev": 1.068, "hole_barrier_ev": 1.759, "r2scan_gap_at_one_k_point_ev": 0.025}, "mean_of_all_stacks": {"electron_barrier_ev": 1.809, "hole_barrier_ev": 1.017, "percent_with_a_gap": 50.0}, "partly_crystallised": false, "strongest_bragg_peak_of_the_cations": 0.382, "mean_atom_of_the_channel_faces": {"bonds_to_insulator_anions": 1.812, "bonds_to_insulator_cations": 0.0, "bonds_along_the_face": 0.25, "share_with_under_four_bonds": 0.0}, "largest_force_left_ev_angstrom": 0.276, "quench_ps": 13.8, "structure_from_learned_potential": {"lattice_angstrom": [[11.229, 0.0, 0.0], [0.0, 11.229, 0.0], [0.0, 0.0, 34.087]], "sites_fractional": [["Ge", 0.0249, 0.023, 0.4065], ["Ge", 0.2302, 0.2466, 0.3997], ["Ge", 0.9604, 0.4596, 0.4022], ["Ge", 0.2699, 0.789, 0.4178], ["Ge", 0.4822, 0.9882, 0.4168], ["Ge", 0.8132, 0.2918, 0.4119], ["Ge", 0.5128, 0.5333, 0.4142], ["Ge", 0.7413, 0.7307, 0.414], ["Ge", 0.379, 0.1188, 0.3682], ["Ge", 0.3705, 0.6394, 0.3723], ["Ge", 0.8722, 0.1276, 0.3686], ["Ge", 0.8658, 0.6216, 0.3674], ["Si", 0.1194, 0.3843, 0.362], ["Si", 0.1353, 0.8775, 0.3693], ["Si", 0.6314, 0.379, 0.3769], ["Si", 0.6281, 0.88, 0.3749], ["Si", 0.2509, 0.9999, 0.3283], ["Si", 0.2547, 0.5081, 0.3295], ["Si", 0.7462, 0.9982, 0.3311], ["Si", 0.7423, 0.4947, 0.3296], ["Ge", 0.9996, 0.2483, 0.3264], ["Ge", 0.002, 0.7519, 0.3309], ["Ge", 0.5068, 0.2558, 0.3323], ["Ge", 0.5044, 0.7568, 0.3313], ["Ge", 0.1264, 0.1236, 0.2882], ["Ge", 0.3736, 0.3764, 0.2882], ["Ge", 0.1264, 0.6236, 0.2882], ["Ge", 0.3736, 0.8764, 0.2882], ["Ge", 0.6264, 0.1236, 0.2882], ["Ge", 0.8736, 0.3764, 0.2882], ["Ge", 0.6264, 0.6236, 0.2882], ["Ge", 0.8736, 0.8764, 0.2882], ["Ge", 0.0014, 0.9986, 0.2461], ["Ge", 0.2486, 0.2514, 0.2461], ["Ge", 0.0014, 0.4986, 0.2461], ["Ge", 0.2486, 0.7514, 0.2461], ["Ge", 0.5014, 0.9986, 0.2461], ["Ge", 0.7486, 0.2514, 0.2461], ["Ge", 0.5014, 0.4986, 0.2461], ["Ge", 0.7486, 0.7514, 0.2461], ["Ge", 0.3736, 0.1236, 0.205], ["Ge", 0.3736, 0.6236, 0.205], ["Ge", 0.8736, 0.1236, 0.205], ["Ge", 0.8736, 0.6236, 0.205], ["Si", 0.1264, 0.3764, 0.205], ["Si", 0.1264, 0.8764, 0.205], ["Si", 0.6264, 0.3764, 0.205], ["Si", 0.6264, 0.8764, 0.205], ["Si", 0.2486, 0.9986, 0.1647], ["Si", 0.2486, 0.4986, 0.1647], ["Si", 0.7486, 0.9986, 0.1647], ["Si", 0.7486, 0.4986, 0.1647], ["Ge", 0.0014, 0.2514, 0.1647], ["Ge", 0.0014, 0.7514, 0.1647], ["Ge", 0.5014, 0.2514, 0.1647], ["Ge", 0.5014, 0.7514, 0.1647], ["Ge", 0.1264, 0.1236, 0.1235], ["Ge", 0.3736, 0.3764, 0.1235], ["Ge", 0.1264, 0.6236, 0.1235], ["Ge", 0.3736, 0.8764, 0.1235], ["Ge", 0.6264, 0.1236, 0.1235], ["Ge", 0.8736, 0.3764, 0.1235], ["Ge", 0.6264, 0.6236, 0.1235], ["Ge", 0.8736, 0.8764, 0.1235], ["Ge", 0.0054, 0.9971, 0.083], ["Ge", 0.2485, 0.2519, 0.0833], ["Ge", 0.0043, 0.4986, 0.0776], ["Ge", 0.2549, 0.7468, 0.0785], ["Ge", 0.5123, 0.9888, 0.0787], ["Ge", 0.7517, 0.2491, 0.0796], ["Ge", 0.5057, 0.501, 0.0786], ["Ge", 0.7582, 0.7404, 0.0799], ["Ge", 0.3754, 0.1249, 0.0453], ["Ge", 0.3842, 0.6239, 0.0319], ["Ge", 0.8767, 0.1117, 0.0394], ["Ge", 0.8693, 0.6112, 0.0327], ["Si", 0.1383, 0.3702, 0.0379], ["Si", 0.1344, 0.8843, 0.0414], ["Si", 0.6428, 0.3861, 0.0376], ["Si", 0.6463, 0.8617, 0.0345], ["Si", 0.2402, 0.0305, 0.0025], ["Si", 0.2864, 0.464, 0.9951], ["Si", 0.819, 0.9375, 0.0001], ["Si", 0.7293, 0.485, 0.9777], ["Ge", 0.025, 0.2184, 0.9994], ["Ge", 0.9808, 0.7888, 0.0037], ["Ge", 0.4988, 0.2557, 0.0063], ["Ge", 0.532, 0.7367, 0.9854], ["O", 0.183, 0.7135, 0.4529], ["O", 0.0113, 0.495, 0.4484], ["O", 0.8114, 0.0836, 0.6357], ["O", 0.1319, 0.4536, 0.6064], ["O", 0.897, 0.3156, 0.6627], ["La", 0.0184, 0.1486, 0.6608], ["O", 0.4824, 0.3353, 0.6489], ["O", 0.017, 0.6123, 0.524], ["O", 0.2904, 0.5216, 0.5395], ["O", 0.9536, 0.2711, 0.955], ["O", 0.8597, 0.1779, 0.8857], ["La", 0.8341, 0.3342, 0.7376], ["N", 0.3627, 0.904, 0.4379], ["O", 0.2468, 0.6419, 0.8758], ["La", 0.2734, 0.5036, 0.653], ["O", 0.2829, 0.521, 0.7211], ["Y", 0.0357, 0.1755, 0.4875], ["La", 0.9477, 0.5174, 0.6512], ["La", 0.146, 0.6455, 0.5699], ["O", 0.8903, 0.37, 0.8149], ["La", 0.6501, 0.6554, 0.6273], ["O", 0.4343, 0.5107, 0.4581], ["O", 0.3419, 0.9337, 0.8836], ["O", 0.0901, 0.4132, 0.8818], ["O", 0.7222, 0.1747, 0.566], ["O", 0.7043, 0.5003, 0.6861], ["O", 0.1152, 0.153, 0.4218], ["O", 0.7002, 0.1898, 0.7006], ["La", 0.2326, 0.3186, 0.5615], ["Y", 0.3739, 0.6411, 0.774], ["O", 0.423, 0.4811, 0.804], ["O", 0.2846, 0.3079, 0.4437], ["Y", 0.3701, 0.1741, 0.4811], ["La", 0.7143, 0.2635, 0.6344], ["O", 0.0013, 0.7729, 0.7709], ["Y", 0.81, 0.6004, 0.54], ["La", 0.1723, 0.8284, 0.8144], ["O", 0.0382, 0.7892, 0.9533], ["O", 0.4552, 0.2936, 0.5209], ["La", 0.3592, 0.1777, 0.6615], ["O", 0.8553, 0.7995, 0.5436], ["O", 0.9993, 0.2189, 0.7499], ["O", 0.4487, 0.6137, 0.6552], ["La", 0.0782, 0.6218, 0.9148], ["Y", 0.9391, 0.9605, 0.7632], ["O", 0.9936, 0.9915, 0.4555], ["O", 0.4299, 0.7678, 0.8195], ["O", 0.9689, 0.9822, 0.6997], ["O", 0.464, 0.0173, 0.6961], ["Y", 0.1512, 0.0089, 0.5652], ["La", 0.0189, 0.1972, 0.825], ["La", 0.5181, 0.4516, 0.7084], ["La", 0.8764, 0.3883, 0.8966], ["La", 0.6801, 0.1709, 0.8428], ["O", 0.6971, 0.4421, 0.5153], ["La", 0.7218, 0.9579, 0.6814], ["O", 0.023, 0.9681, 0.6138], ["O", 0.8181, 0.9739, 0.9531], ["O", 0.6166, 0.5793, 0.9677], ["La", 0.1964, 0.3341, 0.7442], ["O", 0.5296, 0.0928, 0.4537], ["N", 0.1226, 0.6644, 0.6619], ["La", 0.1927, 0.503, 0.4743], ["O", 0.837, 0.5379, 0.949], ["O", 0.1552, 0.8297, 0.5441], ["O", 0.1114, 0.3404, 0.5119], ["La", 0.6747, 0.247, 0.5081], ["O", 0.2122, 0.4986, 0.9557], ["N", 0.8273, 0.7545, 0.6655], ["O", 0.8294, 0.7646, 0.4536], ["O", 0.6279, 0.6314, 0.4319], ["La", 0.5425, 0.1506, 0.7451], ["La", 0.4208, 0.8033, 0.6892], ["La", 0.1598, 0.9542, 0.9199], ["N", 0.4171, 0.2162, 0.9], ["O", 0.7445, 0.8873, 0.7472], ["La", 0.9421, 0.5711, 0.8104], ["O", 0.2634, 0.7788, 0.745], ["Y", 0.4816, 0.0191, 0.9282], ["O", 0.8393, 0.2391, 0.461], ["O", 0.2086, 0.2806, 0.8095], ["O", 0.3901, 0.2728, 0.7264], ["La", 0.7096, 0.6785, 0.9085], ["O", 0.8973, 0.5967, 0.8756], ["N", 0.1396, 0.1171, 0.977], ["O", 0.1047, 0.0071, 0.7981], ["O", 0.167, 0.574, 0.7941], ["O", 0.6597, 0.3634, 0.868], ["N", 0.5293, 0.0611, 0.8076], ["Y", 0.4128, 0.7356, 0.8826], ["O", 0.5665, 0.1576, 0.971], ["Y", 0.1192, 0.6505, 0.7311], ["O", 0.6979, 0.3642, 0.9491], ["La", 0.3352, 0.1279, 0.8413], ["O", 0.9822, 0.0649, 0.5366], ["La", 0.8657, 0.9527, 0.879], ["O", 0.229, 0.1445, 0.607], ["O", 0.1498, 0.1274, 0.8813], ["La", 0.9993, 0.8057, 0.4916], ["Y", 0.5213, 0.3951, 0.9143], ["O", 0.8272, 0.5409, 0.5999], ["O", 0.5288, 0.6784, 0.7348], ["O", 0.052, 0.8465, 0.8705], ["O", 0.6542, 0.0677, 0.9004], ["La", 0.1956, 0.2825, 0.9267], ["La", 0.6141, 0.8666, 0.8041], ["O", 0.3211, 0.9711, 0.9673], ["Y", 0.6116, 0.4785, 0.8181], ["O", 0.8423, 0.0411, 0.8158], ["La", 0.7648, 0.6714, 0.7278], ["O", 0.6208, 0.6404, 0.5608], ["O", 0.739, 0.6106, 0.7952], ["Y", 0.7566, 0.1638, 0.9465], ["O", 0.1846, 0.2807, 0.6787], ["O", 0.2203, 0.1246, 0.5167], ["O", 0.392, 0.3658, 0.9768], ["O", 0.7187, 0.829, 0.8612], ["N", 0.5291, 0.8013, 0.9367], ["O", 0.5474, 0.5787, 0.8806], ["La", 0.8364, 0.9853, 0.5739], ["O", 0.9475, 0.5289, 0.7302], ["La", 0.5033, 0.5165, 0.5228], ["Y", 0.2605, 0.4505, 0.8427], ["Y", 0.0038, 0.8335, 0.659], ["O", 0.6359, 0.3499, 0.7673], ["O", 0.5818, 0.8387, 0.651], ["N", 0.3616, 0.3153, 0.8792]]}, "structure_after_r2scan": {"lattice_angstrom": [[11.229, 0.0, 0.0], [0.0, 11.229, 0.0], [0.0, 0.0, 34.087]], "sites_fractional": [["Ge", 0.0191, 0.0249, 0.4065], ["Ge", 0.2239, 0.2465, 0.4012], ["Ge", 0.9551, 0.4553, 0.4027], ["Ge", 0.265, 0.7915, 0.4191], ["Ge", 0.4783, 0.9882, 0.4192], ["Ge", 0.8067, 0.2909, 0.411], ["Ge", 0.5052, 0.5327, 0.4137], ["Ge", 0.7347, 0.7256, 0.4167], ["Ge", 0.3757, 0.1204, 0.3702], ["Ge", 0.3661, 0.641, 0.3721], ["Ge", 0.8686, 0.1277, 0.3682], ["Ge", 0.8643, 0.6228, 0.3693], ["Si", 0.1179, 0.3849, 0.3629], ["Si", 0.1319, 0.8796, 0.3703], ["Si", 0.6267, 0.3797, 0.3772], ["Si", 0.6269, 0.8797, 0.3771], ["Si", 0.2504, 0.9998, 0.329], ["Si", 0.2532, 0.5071, 0.3292], ["Si", 0.7442, 0.9961, 0.3311], ["Si", 0.7426, 0.4963, 0.3301], ["Ge", 0.9994, 0.2477, 0.3268], ["Ge", 0.001, 0.7515, 0.3312], ["Ge", 0.5049, 0.2547, 0.3323], ["Ge", 0.5042, 0.7576, 0.3319], ["Ge", 0.1264, 0.1236, 0.2882], ["Ge", 0.3736, 0.3764, 0.2882], ["Ge", 0.1264, 0.6236, 0.2882], ["Ge", 0.3736, 0.8764, 0.2882], ["Ge", 0.6264, 0.1236, 0.2882], ["Ge", 0.8736, 0.3764, 0.2882], ["Ge", 0.6264, 0.6236, 0.2882], ["Ge", 0.8736, 0.8764, 0.2882], ["Ge", 0.0014, 0.9986, 0.2461], ["Ge", 0.2486, 0.2514, 0.2461], ["Ge", 0.0014, 0.4986, 0.2461], ["Ge", 0.2486, 0.7514, 0.2461], ["Ge", 0.5014, 0.9986, 0.2461], ["Ge", 0.7486, 0.2514, 0.2461], ["Ge", 0.5014, 0.4986, 0.2461], ["Ge", 0.7486, 0.7514, 0.2461], ["Ge", 0.3736, 0.1236, 0.205], ["Ge", 0.3736, 0.6236, 0.205], ["Ge", 0.8736, 0.1236, 0.205], ["Ge", 0.8736, 0.6236, 0.205], ["Si", 0.1264, 0.3764, 0.205], ["Si", 0.1264, 0.8764, 0.205], ["Si", 0.6264, 0.3764, 0.205], ["Si", 0.6264, 0.8764, 0.205], ["Si", 0.2486, 0.9986, 0.1647], ["Si", 0.2486, 0.4986, 0.1647], ["Si", 0.7486, 0.9986, 0.1647], ["Si", 0.7486, 0.4986, 0.1647], ["Ge", 0.0014, 0.2514, 0.1647], ["Ge", 0.0014, 0.7514, 0.1647], ["Ge", 0.5014, 0.2514, 0.1647], ["Ge", 0.5014, 0.7514, 0.1647], ["Ge", 0.1264, 0.1236, 0.1235], ["Ge", 0.3736, 0.3764, 0.1235], ["Ge", 0.1264, 0.6236, 0.1235], ["Ge", 0.3736, 0.8764, 0.1235], ["Ge", 0.6264, 0.1236, 0.1235], ["Ge", 0.8736, 0.3764, 0.1235], ["Ge", 0.6264, 0.6236, 0.1235], ["Ge", 0.8736, 0.8764, 0.1235], ["Ge", 0.0037, 0.9978, 0.0835], ["Ge", 0.2478, 0.252, 0.0844], ["Ge", 0.0034, 0.4989, 0.0787], ["Ge", 0.2537, 0.7466, 0.0795], ["Ge", 0.5106, 0.9891, 0.0799], ["Ge", 0.7484, 0.2499, 0.0806], ["Ge", 0.5039, 0.5004, 0.0796], ["Ge", 0.7565, 0.7405, 0.0806], ["Ge", 0.3707, 0.1212, 0.0468], ["Ge", 0.3785, 0.6204, 0.0335], ["Ge", 0.8693, 0.111, 0.0406], ["Ge", 0.8673, 0.6094, 0.034], ["Si", 0.1334, 0.3683, 0.0395], ["Si", 0.1314, 0.8818, 0.0425], ["Si", 0.6362, 0.3826, 0.0387], ["Si", 0.6403, 0.8615, 0.0359], ["Si", 0.2341, 0.0291, 0.005], ["Si", 0.2792, 0.4623, 0.9968], ["Si", 0.812, 0.9371, 0.0018], ["Si", 0.7291, 0.4886, 0.9826], ["Ge", 0.0185, 0.218, 0.0025], ["Ge", 0.9738, 0.7883, 0.0067], ["Ge", 0.4914, 0.252, 0.0081], ["Ge", 0.5273, 0.729, 0.989], ["O", 0.1738, 0.7154, 0.4536], ["O", 0.9992, 0.4776, 0.4507], ["O", 0.7904, 0.0718, 0.6361], ["O", 0.1094, 0.448, 0.6087], ["O", 0.881, 0.3098, 0.6627], ["La", 0.0083, 0.1444, 0.6577], ["O", 0.4887, 0.3121, 0.649], ["O", 0.0004, 0.6142, 0.5217], ["O", 0.2766, 0.5188, 0.5408], ["O", 0.9586, 0.2769, 0.9566], ["O", 0.8505, 0.1741, 0.8887], ["La", 0.8182, 0.3254, 0.7369], ["N", 0.3589, 0.9037, 0.4414], ["O", 0.24, 0.6414, 0.877], ["La", 0.2464, 0.5084, 0.6537], ["O", 0.2634, 0.5209, 0.7228], ["Y", 0.0221, 0.181, 0.4865], ["La", 0.9264, 0.511, 0.6495], ["La", 0.1224, 0.6386, 0.5685], ["O", 0.8789, 0.368, 0.8217], ["La", 0.6391, 0.6595, 0.625], ["O", 0.4204, 0.5105, 0.4568], ["O", 0.3378, 0.9298, 0.8869], ["O", 0.0824, 0.4131, 0.8848], ["O", 0.7052, 0.177, 0.5666], ["O", 0.6962, 0.4954, 0.6863], ["O", 0.1107, 0.1513, 0.4235], ["O", 0.6891, 0.1797, 0.7049], ["La", 0.2214, 0.3149, 0.5608], ["Y", 0.3657, 0.6353, 0.7744], ["O", 0.4129, 0.483, 0.8097], ["O", 0.2691, 0.3075, 0.4468], ["Y", 0.358, 0.1682, 0.4806], ["La", 0.697, 0.253, 0.6321], ["O", 0.9901, 0.7731, 0.7733], ["Y", 0.793, 0.6098, 0.5355], ["La", 0.1594, 0.8191, 0.8163], ["O", 0.0296, 0.7863, 0.9563], ["O", 0.4424, 0.2916, 0.5198], ["La", 0.3446, 0.1708, 0.6625], ["O", 0.8431, 0.8038, 0.5449], ["O", 0.9812, 0.2119, 0.7556], ["O", 0.4355, 0.6005, 0.6555], ["La", 0.0674, 0.6261, 0.9153], ["Y", 0.9297, 0.962, 0.7635], ["O", 0.9814, 0.9927, 0.4552], ["O", 0.425, 0.7629, 0.8203], ["O", 0.9674, 0.9771, 0.7], ["O", 0.4428, 0.0127, 0.699], ["Y", 0.1363, 0.0081, 0.5648], ["La", 0.0066, 0.1956, 0.8264], ["La", 0.5042, 0.4515, 0.702], ["La", 0.8657, 0.3889, 0.8987], ["La", 0.6696, 0.174, 0.8435], ["O", 0.6793, 0.4441, 0.5154], ["La", 0.7021, 0.9542, 0.6827], ["O", 0.0064, 0.9693, 0.6134], ["O", 0.8096, 0.9729, 0.9548], ["O", 0.6128, 0.5808, 0.9725], ["La", 0.1818, 0.3319, 0.7452], ["O", 0.5253, 0.091, 0.4572], ["N", 0.1053, 0.6642, 0.665], ["La", 0.1818, 0.5022, 0.4732], ["O", 0.8306, 0.541, 0.9509], ["O", 0.138, 0.8274, 0.546], ["O", 0.0963, 0.3407, 0.5144], ["La", 0.6599, 0.2482, 0.5064], ["O", 0.2059, 0.4991, 0.9575], ["N", 0.8087, 0.755, 0.6674], ["O", 0.8156, 0.7485, 0.4594], ["O", 0.6173, 0.6295, 0.4337], ["La", 0.5266, 0.1545, 0.7468], ["La", 0.4033, 0.7994, 0.6903], ["La", 0.1524, 0.9502, 0.9229], ["N", 0.4273, 0.231, 0.8977], ["O", 0.7344, 0.8848, 0.7491], ["La", 0.9271, 0.566, 0.8108], ["O", 0.252, 0.7736, 0.7486], ["Y", 0.4795, 0.9974, 0.9317], ["O", 0.8287, 0.2398, 0.4608], ["O", 0.198, 0.2792, 0.8114], ["O", 0.3766, 0.2771, 0.726], ["La", 0.7052, 0.6809, 0.9114], ["O", 0.8874, 0.5965, 0.8772], ["N", 0.1319, 0.1154, 0.9805], ["O", 0.0917, 0.0015, 0.8029], ["O", 0.1542, 0.57, 0.7975], ["O", 0.6525, 0.3643, 0.8722], ["N", 0.5131, 0.0651, 0.8108], ["Y", 0.4082, 0.7297, 0.883], ["O", 0.5548, 0.1544, 0.9718], ["Y", 0.1036, 0.6502, 0.7328], ["O", 0.6961, 0.3655, 0.9538], ["La", 0.3225, 0.12, 0.8435], ["O", 0.9718, 0.069, 0.5358], ["La", 0.8576, 0.9523, 0.8795], ["O", 0.208, 0.1393, 0.6101], ["O", 0.1435, 0.1244, 0.8858], ["La", 0.9922, 0.8088, 0.4905], ["Y", 0.5221, 0.4028, 0.9191], ["O", 0.8206, 0.5565, 0.5973], ["O", 0.5156, 0.6718, 0.7344], ["O", 0.0432, 0.8374, 0.8749], ["O", 0.6408, 0.0691, 0.902], ["La", 0.1714, 0.2842, 0.9305], ["La", 0.6048, 0.87, 0.8057], ["O", 0.3144, 0.9711, 0.9694], ["Y", 0.6036, 0.4762, 0.8208], ["O", 0.8278, 0.0374, 0.8173], ["La", 0.7495, 0.6681, 0.7286], ["O", 0.6071, 0.6458, 0.5595], ["O", 0.7251, 0.6073, 0.7962], ["Y", 0.7446, 0.1612, 0.9471], ["O", 0.1677, 0.2711, 0.6814], ["O", 0.2108, 0.1268, 0.5187], ["O", 0.3853, 0.3644, 0.9793], ["O", 0.7048, 0.8305, 0.864], ["N", 0.5199, 0.795, 0.9402], ["O", 0.5441, 0.5785, 0.8845], ["La", 0.8212, 0.9879, 0.5716], ["O", 0.9357, 0.5245, 0.7344], ["La", 0.4887, 0.5204, 0.5208], ["Y", 0.2461, 0.4522, 0.8441], ["Y", 0.9847, 0.8315, 0.6575], ["O", 0.6327, 0.3347, 0.7747], ["O", 0.5612, 0.8345, 0.6518], ["N", 0.3584, 0.3145, 0.8829]]}, "definitions": "The barrier for holes is the channel's valence edge less the insulator's, and that for electrons is the insulator's conduction edge less the channel's. By our own rule, the glass's valence edge passes over one filled level for every 20 anions, which in oxides usually puts it 0.2 to 0.7 eV under the highest, and with nitrogen can put it further. Its conduction edge passes over up to as many empty levels that are spread over fewer than ten atoms.", "run_times": ["r²SCAN and HSE06 on the channel's crystal in our DFT code (8 atoms): 227 s on 16 vCPUs (AMD EPYC).", "melt, quench and vibrations of the glass with PET-MAD, 6 runs (97 atoms): 717 to 2,381 s each on 4 vCPUs (AMD EPYC, Intel Xeon).", "r²SCAN relaxation of the glass in our DFT code, 6 runs (97 atoms): 294 to 892 s each on 16 vCPUs (AMD EPYC, Intel Xeon).", "levels of the glass in our DFT code, once with HSE06 and twice with dielectric-dependent PBE0, 6 runs (97 atoms): 298 to 905 s each on 16 vCPUs (AMD EPYC, Intel Xeon).", "melt and quench of the insulator on the channel with PET-MAD, 10 runs (215 atoms): 1,024 to 1,356 s each on 16 vCPUs (AMD EPYC).", "r²SCAN relaxation of the stack in our DFT code, 10 runs (215 atoms): 287 to 851 s each on 16 vCPUs (AMD EPYC, Intel Xeon)."]}